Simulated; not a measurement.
{"formula": "ZrGe2", "space_group": "Cmcm", "property": "barrier to an atom's migration", "of": {"atom": "Ge", "mechanism": "interstitial", "path": "the easiest that leads in all three directions"}, "method": {"name": "r²SCAN in a supercell, on paths from nudged elastic bands in the learned potential PET-MAD", "program": "The DFT code, with UPET 0.3.1 and ASE 3.30 for the paths"}, "notes": ["The barrier is the least energy, above the lowest form of one isolated interstitial, at which the hops that were found join into one network in three directions. The energy to make the interstitial, its binding to other defects, and zero-point motion are left out.", "The supercell has 54 atoms and repeats every 9.5 Å, with the crystal's lattice held. The interstitial is neutral, since the crystal is a metal.", "The potential's own figures, the hops' lengths and the size corrections come from structures that the learned potential PET-MAD relaxed and DFT didn't. The potential was trained on r²SCAN.", "Each energy has its own size correction, for the strain between the defect and its periodic copies, which the potential finds in a cell of 324 atoms.", "The search follows a limited number of forms and hops, and can miss a lower path.", "Fixed settings of the search for hops, unless a run says otherwise: BFGS relaxes the defect's forms to 0.015 eV/Å or for 150 steps, whichever comes first. Each hop is first relaxed halfway along, in up to 5 of the roomiest ways past the atoms in between. Only hops that may bear on a barrier, and a few more, get a band, by one of those ways. Another way gets one only if its middle lies below that band's top, so a lower way can be missed. A band starts with 5 to 9 images between its ends, and has springs of 1 eV/Å² and the improved tangent. FIRE moves it to 0.3 eV/Å or for 25 steps, and then, with its top image climbing and looser limits for the others, to 0.04 eV/Å or for 80 steps. A band that passes a resting place is split there. A top image that hasn't settled is then moved on its own, by BFGS. A hop is given up if its ends relax to other places, if over 0.12 eV/Å is left on its top image, or if an atom jumps over 2.2 Å between images. In a larger cell BFGS relaxes each form and saddle to 0.01 eV/Å or for 110 steps, with a saddle kept from moving along its band. Any band still running 120 minutes into the search is stopped, and so is any relaxation at 180 minutes.", "Fixed settings of DFT's correction of a hop: it takes up to 10 quasi-Newton steps, which start from the potential's force constants and move no atom over 0.2 Å. They end once the next is predicted to change the energy by under 0.02 eV, or 0.06 after the last that is allowed, and that change is added. A saddle whose first forces reach 0.15 eV/Å (rms) is also tested by a step off it, if any step is left."], "caution": "Some of these results are doubtful; see the notes after them.", "values": {"barrier_in_all_three_directions_eV": 1.26, "hops_calculated_in_DFT": [{"between": "two like interstitial sites", "atoms_move_by_Å": [2.14, 2.11], "saddle_above_the_lowest_form_eV": 1.03}, {"between": "two like interstitial sites", "atoms_move_by_Å": [5.65, 1.97], "saddle_above_the_lowest_form_eV": 1.26}, {"between": "two like interstitial sites", "atoms_move_by_Å": [4.17, 1.97], "saddle_above_the_lowest_form_eV": 1.26}], "neighbours_of_the_atom_that_moves_farthest": {"at_the_limiting_saddle": "2 Zr at 2.41 Å and 4 Ge at 2.47 to 2.51 Å", "nearest_other_atom_there": "Zr at 3.20 Å", "nearest_Zr_there_had_they_not_moved": "1.86 to 1.89 Å"}, "size_correction_in_the_barrier_eV": -0.05, "by_the_learned_potential_alone": {"barrier_in_all_three_directions_eV": 1.62, "energies_along_the_limiting_hop_without_size_correction_eV": [0.0, 0.98, 0.06, 1.08, 1.06, 1.26, 1.38, 1.61, 1.49, 1.58, 1.68, 1.58, 1.48, 1.53, 1.59, 0.83, 0.01], "limiting_hop_bows_by_Å": 1.9}}, "structure": {"cell": {"a": 3.815, "b": 15.235, "c": 3.77}, "sites": [["Zr", "4c", 0, 0.1062, 0.25], ["Ge", "4c", 0, 0.4425, 0.25], ["Ge", "4c", 0, 0.7496, 0.25]], "relaxed_in": "r²SCAN", "starting_structure": "a measured one from the Crystallography Open Database"}, "ground_state": {"method": "r²SCAN", "program": "dft", "energy_above_hull_meV_per_atom": 0, "magnetic_order": "none"}, "notes_on_the_results": {"notes": ["As the potential relaxes it, without DFT, the interstitial is at (0.00, 0.31, 0.25), with 5 Ge at 2.38 to 2.43 Å and 5 Zr at 2.96 to 3.08 Å.", "The path passes a resting place that DFT didn't calculate, and that the potential, on a structure that it alone relaxed, puts within 0.06 eV of the lowest form. If DFT had it lower than that form, the barrier would be higher by the difference.", "In the potential, and before any correction for the cell's size, the limiting hop has a resting place on the way, 1.62 eV below the saddle.", "On the potential's interstitial and saddle, r²SCAN found forces of 0.13 eV/Å (rms). Relaxing them in r²SCAN moved atoms by up to 0.13 Å. That took 1 step for the interstitial and 2 steps for the saddle.", "Of 13 candidate hops, the potential has a finished band for 10. With no correction for the cell's size, it has the limiting hop's top at 1.68 eV. The lowest hops that this calculation left to the potential are one in which 2 atoms move together, by 2.14 and 2.14 Å, with its top at 0.72 eV; one in which 2 atoms move together, by 2.11 and 2.11 Å, at 0.73 eV.", "The limiting hop has another hump, at 1.61 eV in the potential, which DFT didn't calculate, so the barrier may be higher.", "The easiest path, which crosses the crystal along c, takes 0.58 eV, by a calculation that rests partly on structures which only the potential relaxed.", "In the supercell the potential has 0.73 eV for the saddle that limits its own easiest path, and on the same structures, with no atom moved, a second potential, PET-OMat, has 0.65 eV."]}, "run_times": {"this_property": ["The learned potential PET-MAD, relaxations and nudged elastic bands for an interstitial's hops, then single points of the smaller cell in PET-OMat (55 atoms, at least 10 paths, minima and saddles relaxed again with 325 atoms): 22 min on 16 vCPUs (AMD EPYC).", "The learned potential PET-MAD, finite-difference Hessian to precondition DFT's steps, 4 runs (55 atoms): 49 to 61 s each on 4 vCPUs (AMD EPYC), summing to 3.6 min.", "r²SCAN single point, 11 runs (55 atoms, 60 k-points): 68 s to 2.5 min each on 16 vCPUs (AMD EPYC), summing to 22 min.", "Together these used 12 vCPU-hours."]}}